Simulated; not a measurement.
{"formula": "MgZrPt2Sb2", "space_group": "I-42d", "property": "elastic stiffness", "method": {"name": "r²SCAN, from the stresses under strains of about 1% with the atoms relaxed, at 0 K", "program": "dft", "known_error": "In our tests of r²SCAN on semiconductors and insulators without moments, the bulk modulus was typically 6% from the measured one (167 crystals), and the shear modulus 4%, mostly too high (57)."}, "notes": ["The constants are the independent ones, in Voigt's notation, with x along a and y in the plane of a and b.", "The first three moduli are a polycrystal's, as Hill's means of Reuss's and Voigt's bounds, and they give the sound speeds and the Debye temperature. The hydrostatic bulk modulus is a single crystal's, in the limit of zero pressure. The minimum conductivity is Cahill's estimate of what vibrations alone would carry in the same solid fully disordered, at high temperature, and isn't the crystal's.", "An elastically stable crystal can still have unstable vibrations.", "The values leave out spin–orbit coupling.", "The remaining notes are on the crystal's structure and ground state.", "The ground state's two gaps alone don't show whether spin–orbit coupling has inverted the bands.", "With spin–orbit coupling a gap in r²SCAN is usually too narrow, unless the bands are inverted, so it needn't be nearer the real one than the gap without."], "caution": "The crystal's structure or ground state is in some doubt; see the notes after the results.", "structure": {"cell": {"a": 6.346, "c": 12.727}, "sites": [["Mg", "4a", 0, 0, 0], ["Zr", "4b", 0, 0, 0.5], ["Pt", "8d", 0.2608, 0.25, 0.125], ["Sb", "8c", 0, 0, 0.245]], "relaxed_in": "r²SCAN", "starting_structure": "a calculated one from the Open Quantum Materials Database"}, "values": {"bulk_modulus_GPa": 122, "shear_modulus_GPa": 56.9, "young_modulus_GPa": 148, "poisson_ratio": 0.3, "elastically_stable": true, "elastic_constants_GPa": {"C11": 185, "C12": 92.2, "C13": 89.6, "C33": 185, "C44": 66.1, "C66": 61.1}, "density_g_per_cm3": 9.71, "hydrostatic_bulk_modulus_GPa": 122, "bulk_modulus_bounds_GPa": [122, 122], "shear_modulus_bounds_GPa": [56.3, 57.6], "universal_anisotropy_index": 0.12, "bulk_over_shear_modulus": 2.14, "young_moduli_along_x_y_z_GPa": [125, 125, 127], "linear_compressibilities_along_x_y_z_per_TPa": [2.7, 2.7, 2.79], "longitudinal_sound_speed_km_per_s": 4.52, "transverse_sound_speed_km_per_s": 2.42, "mean_sound_speed_km_per_s": 2.7, "debye_temperature_K": 290, "minimum_lattice_thermal_conductivity_W_per_m_K": 0.68}, "ground_state": {"method": "r²SCAN", "program": "dft", "energy_above_hull_meV_per_atom": 0, "magnetic_order": "none"}, "notes_on_the_results": {"notes": ["The remaining notes are on the crystal's structure and ground state.", "Without spin–orbit coupling, a narrow gap in r²SCAN of a compound of Sb, Te, Hg or Tl can be too wide as well as too narrow."]}, "run_times": {"this_property": ["r²SCAN relaxation in a fixed cell for the elastic constants, 4 runs (12 atoms, 11×11×11 k-mesh): from 3.8 min to 7.2 min (both of those: 5 steps) on 16 vCPUs (AMD EPYC), summing to 23 min."]}}